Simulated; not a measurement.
{"formula": "Zn(BF4)2", "space_group": "C2/m", "property": "orbital make-up of the electronic states", "method": {"name": "r²SCAN+rVV10, with Löwdin's projections of the states", "program": "our DFT code", "known_error": "In our tests on 61 crystals, our DFT code and VASP agreed within 0.05 eV on a centre and 1 point on a share nine times in ten, but another choice of orbitals often changes a share by 10 to 60% of itself, and typically moves a centre by 0.1 eV, or by 0.3 for an early metal's d and 0.7 for a metal's p."}, "notes": ["Our DFT code projects the states on free atoms' orbitals, made orthogonal by Löwdin's method, and our own script averages over energy, so counts and shares are approximate.", "A shell's centre is the mean energy of the middle 80% of its filled states, over all its element's atoms, and its marks are the means around their 10% and 90% points. Its count includes its share of the bonds, so a formally empty shell has one too.", "What a shell has below the lowest energy that is counted, as in the 2s bands of N, O and F, is left out, so its count can be short.", "In our tests against measurement (in arXiv:1505.05245 and arXiv:2007.11150), r²SCAN put the d states of Zn and Cd 1.6 to 3.2 eV too high.", "Energies are from the valence-band top, and states are counted down to −12 eV, or −17 for Zn 3d. A shell may have gaps between its marks, so its centre is a mean and needn't be a level. Weight in a distant band can pull a mark far out, and the centre too.", "The shares of the highest filled and the lowest empty state are means over any states that are degenerate with them. Those within 0.3 eV can differ, since a flatter band nearby can outweigh that state.", "The remaining notes are on the crystal's structure and ground state.", "The gap of a halide in r²SCAN+rVV10 is typically 25 to 35% too narrow, by our tests."], "caution": "Some of these results are doubtful; see the notes after them.", "values": {"filled_shells": {"Zn 3d": {"electrons_per_atom": 10.0, "centre_eV": -2.62, "lower_mark_eV": -4.3, "upper_mark_eV": -0.7}, "B 2p": {"electrons_per_atom": 0.8, "centre_eV": -4.53, "lower_mark_eV": -5.4, "upper_mark_eV": -2.4}, "F 2p": {"electrons_per_atom": 5.5, "centre_eV": -2.35, "lower_mark_eV": -5.4, "upper_mark_eV": -0.3}}, "shares_within_0.3_eV_of_the_valence_band_top_percent": {"F 2p": 81, "Zn 3d": 19}, "shares_within_0.3_eV_of_the_conduction_band_bottom_percent": {"F 2p": 8, "B 2p": 2, "the rest": 90}, "shares_of_the_highest_filled_state_percent": {"F 2p": 80, "Zn 3d": 20}, "shares_of_the_lowest_empty_state_percent": {"F 2p": 7, "B 2p": 1, "the rest": 92}}, "structure": {"cell": {"a": 9.294, "b": 5.84, "c": 4.668, "beta": 101.31}, "sites": [["Zn", "2a", 0, 0, 0], ["B", "4i", 0.1982, 0, 0.6658], ["F", "4i", 0.1616, 0, 0.3547], ["F", "4i", 0.3445, 0, 0.7566], ["F", "8j", 0.127, 0.1904, 0.7709]], "relaxed_in": "r²SCAN+rVV10", "starting_structure": "a calculated one from the Alexandria database"}, "ground_state": {"method": "r²SCAN+rVV10", "program": "our DFT code", "energy_above_hull_meV_per_atom": 42, "magnetic_order": "none"}, "notes_on_the_results": {"notes": ["The rest of the states lies in shells that aren't named, such as most elements' outer s, or in no orbital, as between the atoms. At the conduction-band bottom it is so large that the named shells are a poor description. Most metals' empty p shells aren't projected on, so their neighbours' counts and shares take in part of that weight.", "The remaining notes are on the crystal's structure and ground state.", "The crystal lies 42 meV per atom above another structure of this formula, one from our own calculations in space group P-3."]}, "run_times": {"this_property": ["Our DFT code, r²SCAN+rVV10 single point with density of states (11 atoms, 150 k-points, 1,452-point k-mesh for the density of states): 15 s on 16 vCPUs (AMD EPYC)."]}}